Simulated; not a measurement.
{"formula": "La2MgIr3As4", "space_group": "P-4m2", "property": "plasma frequency and Fermi velocity", "method": {"name": "r²SCAN", "program": "The DFT code and BoltzTraP2 26.3.1", "known_error": "In our tests on 28 metals, its plasma frequencies missed the measured ones by 13% in the median and were mostly too high, most of all in the magnets Fe and FeSn, at 1.7 and 2.6 times the measured."}, "notes": ["BoltzTraP2 interpolated the bands from 270 irreducible k-points. The sums over the Fermi surface are at 300 K, without spin–orbit coupling. The plasma frequency is Drude's, unscreened. All electrons are taken to have one mean free path λ, which isn't calculated. Correlations that make electrons heavier are left out."], "structure": {"cell": {"a": 4.362, "c": 10.215}, "sites": [["La", "2g", 0, 0.5, 0.2619], ["Mg", "1a", 0, 0, 0], ["Ir", "1b", 0.5, 0.5, 0], ["Ir", "2g", 0, 0.5, 0.6114], ["As", "1c", 0.5, 0.5, 0.5], ["As", "1d", 0, 0, 0.5], ["As", "2g", 0, 0.5, 0.8562]], "relaxed_in": "r²SCAN", "starting_structure": "a calculated one from the Alexandria database"}, "values": {"plasma_frequency_eV": 3.93, "rms_fermi_velocity_1e5_m_per_s": 5.9, "resistivity_times_mean_free_path_1e-16_ohm_m2": 19.5, "lowest_plasma_frequency_eV": 3.05, "highest_plasma_frequency_eV": 4.31, "resistivity_times_mean_free_path_along_best_axis_1e-16_ohm_m2": 16.7, "resistivity_times_mean_free_path_along_worst_axis_1e-16_ohm_m2": 29.6}, "ground_state": {"method": "r²SCAN", "program": "dft", "energy_above_hull_meV_per_atom": 76, "magnetic_order": "none"}, "notes_on_the_results": {"notes": ["The plasma frequency is 4.31 eV in the ab plane and 3.05 along c, with a root mean square of 3.93. On their own k-mesh, these sums have 0.33 states per eV and atom at the Fermi level.", "The resistivity times λ is 16.7 × 10⁻¹⁶ Ω m² in the ab plane and 29.6 along c, with a harmonic mean of 19.5."]}, "run_times": {"this_property": ["r²SCAN single point with band energies (10 atoms, 256 k-points, bands at 50 k-points): 26 s on 4 vCPUs (AMD EPYC).", "r²SCAN single point with band energies, 4 runs (10 atoms, 256 k-points): from 13 s (bands at 115 k-points) to 29 s (bands at 320 k-points) on 16 vCPUs (AMD EPYC), summing to 98 s.", "BoltzTraP2, band interpolation and Boltzmann transport, 3 runs (10 atoms, 5 bands): from 5 s (50 irreducible k-points) to 6 s (270 irreducible k-points) on 4 vCPUs (AMD EPYC), summing to 16 s.", "Together these used 29 vCPU-minutes."]}}